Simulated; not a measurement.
{"formula": "CaPd2Ga", "space_group": "P6_3/mmc", "property": "electric field gradients and quadrupole couplings", "method": {"name": "r²SCAN", "program": "our DFT code", "known_error": "In our tests on 74 crystals, 83 quadrupole couplings of various elements lay typically 10% from the measured ones, and within 25% four times in five, though small ones can be far off."}, "notes": ["The gradients are for atoms at rest. Vzz is the tensor's principal value of largest size. A coupling is the size of eQVzz/h, for the isotope's tabulated quadrupole moment Q (Stone, IAEA, INDC(NDS)-0833, 2021).", "The gradient at Pd is what is left of large parts that cancel. In our repeats of gradients over 0.3 × 10²¹ V/m² that passed our other checks, our DFT code's and VASP's sizes differed by over a quarter at 3 of 36 sites of Pd and 12 of 55 of Pt."], "caution": "Some of these results are doubtful; see the notes after them.", "structure": {"cell": {"a": 4.341, "c": 9.464}, "sites": [["Ca", "2c", "1/3", "2/3", 0.25], ["Pd", "4f", "1/3", "2/3", 0.567], ["Ga", "2a", 0, 0, 0]], "relaxed_in": "r²SCAN", "starting_structure": "a calculated one from the Alexandria database"}, "values": {"sites": {"Ca": {"Vzz_1e21_V_per_m2": -2.65, "asymmetry": 0.0, "isotope": "43Ca", "quadrupole_coupling_size_MHz": 2.61, "highest_NQR_line_MHz": 0.559}, "Pd": {"Vzz_1e21_V_per_m2": 3.43, "asymmetry": 0.0, "isotope": "105Pd", "quadrupole_coupling_size_MHz": 54.7, "highest_NQR_line_MHz": 16.4}, "Ga": {"Vzz_1e21_V_per_m2": 9.95, "asymmetry": 0.0, "Vzz_axis": "along c", "isotope": "69Ga", "quadrupole_coupling_size_MHz": 41.2, "highest_NQR_line_MHz": 20.6}}}, "ground_state": {"method": "r²SCAN", "program": "our DFT code", "energy_above_hull_meV_per_atom": 53, "magnetic_order": "none"}, "notes_on_the_results": {"notes": ["By Löwdin's projections, Ga's p orbital along the axis of Vzz holds 0.68 electrons, and the two across it 0.81 each on average. These counts move charge from anions to cations, so they compare only between sites with like neighbours, and to about 0.03 electron. In our tests an imbalance of under 0.2 electron followed the gradient poorly.", "At Ca and Pd, a coarser mesh of k-points may change the gradient by up to a quarter, or by 0.04 × 10²¹ V/m² where it is small."]}, "run_times": {"this_property": ["Our DFT code, r²SCAN single point with electric field gradients (8 atoms, 3,249 k-points): 11 s on 16 vCPUs (AMD EPYC).", "Our DFT code, r²SCAN single point with electric field gradients (8 atoms, 1,575 k-points): 19 s on 4 vCPUs (AMD EPYC).", "Our DFT code, r²SCAN single point (8 atoms, 864 k-points): 18 s on 4 vCPUs (AMD EPYC).", "Together these used 5.4 vCPU-minutes."]}}